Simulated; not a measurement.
{"series": "Hf(N(CH3)2)2* → Hf(CH3NCH2)(N(CH3)2)* + H*, on the clean faces of conductors", "what_changes": "the face", "about": "These values are gathered from the members' own records, and the series may have further members that aren't given here. A pair of members is compared in the methods that have both. The methods disagree on it if two put it in opposite orders, each by more than any stated margin, and it's otherwise too close to tell if one is within that margin. Signs are counted likewise. A percentage is null where the mean size is within the margin. Agreement between methods doesn't show that they're right.", "quantities": [{"quantity": "the reaction's energy, in eV", "methods_and_checks": ["Plane-wave PAW DFT. rev-vdW-DF2 made the structures and vibrations, from starts that learned potentials proposed, and r²SCAN+rVV10, optB88-vdW and RPBE are single points on those structures. optB88-vdW is close kin to rev-vdW-DF2, so their agreement shows little, and RPBE has no dispersion, so it binds large fragments too weakly. A star marks what is adsorbed. Each fragment is alone in its cell on a clean face, where a film that grows is crowded and rough. Energies are electronic, with no zero-point energy unless they say so. Against 9 binding energies of H, O and small molecules on Ru, Rh and Ir, derived from measurements, the mean absolute error was 0.33 eV (29% of the mean size) in rev-vdW-DF2, 0.49 (43%) in r²SCAN+rVV10, 0.33 (29%) in optB88-vdW and 0.29 (25%) in RPBE. In rev-vdW-DF2, all of them were too strong. RPBE's error is mostly that of NH₃ and two alkanes, which it binds too weakly or not at all. In rev-vdW-DF2, 7 differences between them of over 0.2 eV (0.61 on average) were 25% off, and 100% had the right sign. So rev-vdW-DF2 missed our pass mark (0.2 eV and 25%, with differences under 50% off and 85% right in sign). Trends between faces are barely tested. No measured case had a halogen, a precursor or a large ligand, or was on Mo or a compound. In all 26 whole reactions that were checked against tabulated enthalpies (of metal halides, carbonyls and RuO₄), all four methods put the way from the gaseous precursor to the film too far uphill, by a mean 1.6 to 1.9 eV a molecule (47% to 57% of the mean size). Their spread doesn't show this error, and how it's shared among the steps is unknown."], "members": [{"member": "HfN(100)", "rev-vdW-DF2": 0.07, "r²SCAN+rVV10": -0.16, "optB88-vdW": -0.02, "RPBE": -0.31}, {"member": "HfSi(210)", "rev-vdW-DF2": 0.06, "r²SCAN+rVV10": 0.03, "optB88-vdW": 0.06, "RPBE": 0.14}], "agreement": {"margin": 0.05, "all methods but RPBE": {"on_each_member's_sign": {"agree": 0, "disagree": 1, "too_close_to_tell": 1}, "on_each_pair's_order": {"agree": 0, "disagree": 0, "too_close_to_tell": 1}}, "all methods": {"on_each_member's_sign": {"agree": 0, "disagree": 1, "too_close_to_tell": 1}, "on_each_pair's_order": {"agree": 0, "disagree": 0, "too_close_to_tell": 1}}, "r²SCAN+rVV10 against rev-vdW-DF2": {"on_each_member's_sign": {"agree": 0, "disagree": 1, "too_close_to_tell": 1}, "on_each_pair's_order": {"agree": 0, "disagree": 0, "too_close_to_tell": 1}, "mean_difference": -0.13, "mean_absolute_difference_as_percent_of_the_mean_size": 200.0, "mean_absolute_difference_in_changes_between_members_as_percent_of_their_mean_size": null}, "optB88-vdW against rev-vdW-DF2": {"on_each_member's_sign": {"agree": 1, "disagree": 0, "too_close_to_tell": 1}, "on_each_pair's_order": {"agree": 0, "disagree": 0, "too_close_to_tell": 1}, "mean_difference": -0.045, "mean_absolute_difference_as_percent_of_the_mean_size": 69.2, "mean_absolute_difference_in_changes_between_members_as_percent_of_their_mean_size": null}, "RPBE against rev-vdW-DF2": {"on_each_member's_sign": {"agree": 1, "disagree": 1}, "on_each_pair's_order": {"agree": 0, "disagree": 0, "too_close_to_tell": 1}, "mean_difference": -0.15, "mean_absolute_difference_as_percent_of_the_mean_size": 353.8, "mean_absolute_difference_in_changes_between_members_as_percent_of_their_mean_size": null}}}, {"quantity": "the barrier, as the rise from the reactants to the highest of them, the top and the products, in eV", "methods_and_checks": ["Plane-wave PAW DFT. rev-vdW-DF2 made the structures and vibrations, from starts that learned potentials proposed, and r²SCAN+rVV10, optB88-vdW and RPBE are single points on those structures. optB88-vdW is close kin to rev-vdW-DF2, so their agreement shows little, and RPBE has no dispersion, so it binds large fragments too weakly. A star marks what is adsorbed. Each fragment is alone in its cell on a clean face, where a film that grows is crowded and rough. Energies are electronic, with no zero-point energy unless they say so. Against 15 barriers of small molecules on Ru, Rh, Ir and NiAl, derived from measurements (three are those of functionals that match molecular beams, one of them RPBE), the mean absolute error was 0.41 eV (46% of the mean size) in rev-vdW-DF2, 0.50 (55%) in r²SCAN+rVV10, 0.35 (39%) in optB88-vdW and 0.16 (18%) in RPBE. On average rev-vdW-DF2 put the 7 from the gas 0.56 eV (77%) too low, the 5 splittings on the surface 0.29 eV (31%) too low and the 3 recombinations 0.28 eV (22%) too high. In rev-vdW-DF2, 29 differences between them of over 0.2 eV (0.87 on average) were 58% off, and 86% had the right sign. So rev-vdW-DF2 missed our pass mark (0.2 eV and 25%, with differences under 50% off and 85% right in sign). RPBE met it. Trends between faces are barely tested. No measured case had a halogen, a precursor or a large ligand, or was on Mo or a silicide. In all 26 whole reactions that were checked against tabulated enthalpies (of metal halides, carbonyls and RuO₄), all four methods put the way from the gaseous precursor to the film too far uphill, by a mean 1.6 to 1.9 eV a molecule (47% to 57% of the mean size). Their spread doesn't show this error, and how it's shared among the steps is unknown."], "members": [{"member": "HfN(100)", "rev-vdW-DF2": 0.58, "r²SCAN+rVV10": 0.57, "optB88-vdW": 0.64, "RPBE": 0.58}, {"member": "HfSi(210)", "rev-vdW-DF2": 0.65, "r²SCAN+rVV10": 0.69, "optB88-vdW": 0.69, "RPBE": 0.75}], "agreement": {"margin": 0.05, "all methods but RPBE": {"on_each_member's_sign": {"agree": 2, "disagree": 0}, "on_each_pair's_order": {"agree": 0, "disagree": 0, "too_close_to_tell": 1}}, "all methods": {"on_each_member's_sign": {"agree": 2, "disagree": 0}, "on_each_pair's_order": {"agree": 0, "disagree": 0, "too_close_to_tell": 1}}, "r²SCAN+rVV10 against rev-vdW-DF2": {"on_each_member's_sign": {"agree": 2, "disagree": 0}, "on_each_pair's_order": {"agree": 1, "disagree": 0}, "mean_difference": 0.015, "mean_absolute_difference_as_percent_of_the_mean_size": 4.1, "mean_absolute_difference_in_changes_between_members_as_percent_of_their_mean_size": 71.4}, "optB88-vdW against rev-vdW-DF2": {"on_each_member's_sign": {"agree": 2, "disagree": 0}, "on_each_pair's_order": {"agree": 0, "disagree": 0, "too_close_to_tell": 1}, "mean_difference": 0.05, "mean_absolute_difference_as_percent_of_the_mean_size": 8.1, "mean_absolute_difference_in_changes_between_members_as_percent_of_their_mean_size": 28.6}, "RPBE against rev-vdW-DF2": {"on_each_member's_sign": {"agree": 2, "disagree": 0}, "on_each_pair's_order": {"agree": 1, "disagree": 0}, "mean_difference": 0.05, "mean_absolute_difference_as_percent_of_the_mean_size": 8.1, "mean_absolute_difference_in_changes_between_members_as_percent_of_their_mean_size": 142.9}}}]}